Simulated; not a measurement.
{"formula": "Rh2CuZn6", "space_group": "C2/m", "property": "optical response and colour of a metal", "method": {"name": "r²SCAN", "program": "dft", "known_error": "In our tests on 21 metals, its reflectance near 633 nm missed the measured one by 4 percentage points in the median, but by 19 to 28 in copper, TiN and AuAl₂, and in an earlier test by 38 in VN."}, "notes": ["The spectrum is that of independent particles, without local fields or spin–orbit coupling. The free electrons' damping isn't calculated, but taken as 0.1 eV. The transitions between bands are smeared by 0.1 eV, and their lifetimes, which would smooth peaks and dips, are left out.", "A reflectance is a flat surface's at normal incidence, and the colour is that of its mirror reflection in daylight. They and ε are means over polarisations. The film is free-standing and has that mean ε, and the sunlight is AM1.5G. The sphere is far smaller than the wavelength, and a value for a range is a mean over photon energy.", "The lowest plasmon is taken as the first energy at which ε₁ rises through zero with an ε₂ under 2, or under 5 if that zero is sharp. The strongest peak of energy loss can lie far higher. Over 8 eV ε₁ often grazes zero, so the plasmon can be many eV wide, and another zero could have counted. Its energy hasn't been tested against measurement."], "values": {"unscreened_plasma_energy_of_free_electrons_eV": 5.71, "least_unscreened_plasma_energy_over_polarisations_eV": 4.89, "polarisation_of_plasmon_and_onset": "in the direction in which the crystal conducts best", "lowest_plasmon_eV": 14.64, "interband_onset_eV": null, "reflectance_percent": {"450 nm": 49, "550 nm": 57, "633 nm": 59, "650 nm": 59}, "permittivity_at_633_nm": {"ε1": -5.2, "ε2": 17}, "interband_ε2": {"0.5 eV": 88, "0.75 eV": 41, "1 eV": 27, "1.25 eV": 23, "1.5 eV": 18, "2 eV": 17, "3 eV": 12, "5 eV": 8.2}, "plasmonic_quality_−ε1/ε2_at_633_nm": 0.3, "colour_CIELAB": {"L*": 80, "a*": 0, "b*": 7, "C*": 7}, "sunlight_absorbed_by_an_opaque_piece_percent": 35, "daylight_through_a_10_nm_film_percent": 27, "width_of_hyperbolic_range_eV": 0.0, "absorption_of_a_small_sphere_in_water_um2_per_um3": {"400 to 700 nm": 19, "700 to 1350 nm": 5.1}, "mean_interband_ε2_from_800_to_2500_nm": 34}, "structure": {"cell": {"a": 11.279, "b": 3.695, "c": 6.146, "beta": 109.16}, "sites": [["Rh", "4i", 0.4373, 0, 0.6661], ["Cu", "2a", 0, 0, 0], ["Zn", "4i", 0.105, 0, 0.6641], ["Zn", "4i", 0.2209, 0, 0.3274], ["Zn", "4i", 0.3437, 0, 0.0041]], "relaxed_in": "r²SCAN", "starting_structure": "a calculated one from the Alexandria database"}, "ground_state": {"method": "r²SCAN", "program": "dft", "energy_above_hull_meV_per_atom": 95, "magnetic_order": "none"}, "notes_on_the_results": {"notes": ["The free electrons' plasma energy is 5.71 eV (6.3 along b, 5.9 nearly perpendicular to the bc plane and 4.9 at 3° from c). The plasmon is given for light polarised in the direction in which the crystal conducts best. That polarisation's ε₁ first rises through zero at 3.01 eV, but with an ε₂ of 12 that is too damped to count as a plasmon. The lowest zero that is sharp, or has little loss, is the plasmon at 14.64 eV.", "For light polarised in the direction in which the crystal conducts best, the ε₂ of the transitions between bands is already over 1 at 0.3 eV, the lowest energy that is looked at, so no onset is given. A clear window, in which it stays under 1 just above the plasmon, is looked for only where the plasmon lies under 5 eV.", "At 633 nm, depending on the polarisation, the reflectance runs from 55 to 62%, a contrast of 7 points.", "The absorption of a small sphere of it in water has no strong, clear peak between 0.5 and 5 eV, but rises to 66 μm² per μm³ by 5 eV. The sphere's plasmon needs ε₁ near −3.5 and a small ε₂.", "From 3.02 eV to 3.14 eV, ε₁ is negative for one polarisation and positive for another. But to count as hyperbolic it has to be larger in size than ε₂ in both, and no such range is 0.05 eV wide. Within that stretch it comes nearest at 3.08 eV, where ε is −1.8 + 12i perpendicular to the bc plane and 0.09 + 12i along b."]}, "run_times": {"this_property": ["r²SCAN single point with independent-particle optics (9 atoms, 525 k-points, 113 bands, k·p interpolation between the k-points): 2.4 min on 4 vCPUs (AMD EPYC)."]}}